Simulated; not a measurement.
{"formula": "Ca2HfZrO6", "space_group": "P2_1/c", "property": "point defect", "of": {"defect": "Ca vacancy"}, "method": {"name": "r²SCAN supercell at one k-point, searched from several starting structures in PBEsol, corrected for its size, and set against HSE06's band edges", "program": "VASP 6.6.1, with our DFT code for the band edges and the permittivity, and pydefect 0.10.1 for the correction", "known_error": "This sort of defect wasn't checked systematically, but donors' levels deeper than 0.1 eV were 0.4 eV from measured ones on average, and anion vacancies' 0.6 eV, and localised holes were up to 0.8 eV too deep; formation energies were 0.5 eV off for Schottky and Frenkel pairs, nearly all in halides, and a like calculation of neutral oxygen vacancies was 0.8 eV off."}, "notes": ["Charges from +4 to −2 were calculated, in a supercell of 80 atoms whose images lie 11.1 Å apart. There, at one mean-value k-point, away from Γ, VASP relaxed 60 defect structures with PBEsol, and then, with r²SCAN, the best at each charge that the defect held. A relaxation stops, often at its first step in the second functional, once it is predicted to gain under 4 meV more in the first or 8 meV in the second, and that gain is counted. One that runs out of steps may have up to 50 meV left. The size correction (after Kumagai and Oba) uses a static permittivity of 27 to 45 by axis.", "At a charge of 0 or above, the vacancy's holes can bond the anions around it in many ways. So further starting structures brought those anions together, or moved one towards the empty site. The most promising new structures, if any, were also relaxed in r²SCAN, and count where it finds them clearly lower. A still lower one isn't ruled out.", "The remaining notes are on the crystal's structure and ground state.", "The gap in r²SCAN is typically 20 to 30% too narrow, by our tests."], "caution": "Some of these results are doubtful; see the notes after them.", "values": {"host_band_gap_eV": 5.86, "stable_charges": [3, 2, -1, -2], "further_charges_may_be_stable": true, "transition_levels": [{"charges": "+3/+2", "above_valence_band_eV": 0.6, "below_conduction_band_eV": 5.26}, {"charges": "+2/-1", "above_valence_band_eV": 1.09, "below_conduction_band_eV": 4.76}, {"charges": "-1/-2", "above_valence_band_eV": 1.3, "below_conduction_band_eV": 4.56, "kind": "hole localised at the defect"}], "formation_energy_with_fermi_level_at_valence_band_top_eV": {"+4": 1.35, "+3": 1.13, "+2": 1.73, "+1": 2.88, "0": 4.13, "-1": 5.0, "-2": 6.3}, "formation_energy_with_fermi_level_in_mid_gap_eV": 0.44, "growth_for_these_energies": {"favours_the_defect": "most", "chemical_potentials_from_elements_at_0_K_eV": {"Ca": -5.63}, "in_equilibrium_with": ["O₂ gas at 1000 K and 1 bar", "solid CaZrO₃ from the Materials Project", "solid Ca₂Zr₇O₁₆ (structure by analogy)"]}, "opposite_growth": {"chemical_potentials_from_elements_at_0_K_eV": {"Ca": -0.81}, "in_equilibrium_with": ["solid CaZrO₃ from the Materials Project", "solid Zr₂O from OQMD", "solid Ca₂ZrO₄ (structure by analogy)"], "adds_to_formation_energy_eV": 4.82}, "unpaired_electrons": {"+3": 1, "+2": 0, "-1": 1, "-2": 0}, "capture_of_a_carrier": {"charge_before": -1, "captures": "electron", "zero_phonon_line_eV": 4.56, "relaxation_energy_eV": 1.27, "mean_phonon_energy_meV": 52, "huang_rhys_factor": 24.7, "classical_barrier_to_nonradiative_capture_eV": 2.12, "emission_peak_if_radiative_eV": 3.29, "emission_width_at_300_K_eV": 0.69}}, "structure": {"cell": {"a": 5.567, "b": 5.753, "c": 9.737, "beta": 124.85}, "sites": [["Ca", "4e", 0.2367, 0.051, 0.7501], ["Hf", "2a", 0, 0, 0], ["Zr", "2d", 0.5, 0, 0.5], ["O", "4e", 0.1407, 0.2016, 0.4436], ["O", "4e", 0.2449, 0.6998, 0.444], ["O", "4e", 0.3549, 0.0401, 0.2489]], "relaxed_in": "r²SCAN", "starting_structure": "a calculated one from the Alexandria database"}, "ground_state": {"method": "r²SCAN", "program": "our DFT code", "energy_above_hull_meV_per_atom": 0, "magnetic_order": "none"}, "notes_on_the_results": {"notes": ["Aligned by the mean electrostatic potential, HSE06's valence-band top lies 0.73 eV below r²SCAN's, and its conduction-band bottom 0.33 eV above r²SCAN's, whose gap is 4.79 eV with the supercell's settings. These values leave out spin–orbit coupling, which narrows the ground state's gap by 0.03 eV. Unless it is said below, a deep level stays put while those edges move, so its depth changes by that edge's shift.", "The level (+2/−1) takes more than one electron at once (negative U), and there the charge +1 lies 0.06 eV higher and 0 lies 0.22 eV higher. At the level (−1/−2) the hole is localised on a single O (one with 2 Ca, 1 Hf and 1 Zr neighbours). Its energy is taken from the orbital that it empties, in the distorted cell with that orbital filled, since r²SCAN would spread it out, and moves with the valence-band top from r²SCAN to HSE06.", "At a charge of −2, its 6 nearest O (at first 2.33 to 2.65 Å away) move about 0.2 Å outwards. At a charge of +2, one O atom nearby moves 2.8 Å, into the empty site, and then has 2 O at 1.47 Å. At a charge of +3, with one unpaired electron and 78% of the atoms' spin on three O, one O atom nearby moves 2.8 Å, into the empty site, and then has 2 O at 1.37 Å. At a charge of −1 the defect has the localised hole. 75% of its orbital is on one O. The O's bond to Hf, of 2.03 Å, lengthens by 0.14 Å, its bond to Zr, of 2.03 Å, lengthens by 0.18 Å, and its 2 bonds to Ca, of 2.57 to 2.86 Å, change by between −0.01 and +0.02 Å.", "At a charge of 0 it or the atoms near it can rearrange, but the best such structure that was found misses being stable by 0.22 eV where it comes nearest: its 6 nearest O (at first 2.33 to 2.65 Å away) move by up to 0.3 Å outwards and 0.3 Å inwards, and two O have formed a bond of 1.53 Å.", "At a charge of −1 the defect can capture an electron from the conduction-band bottom, which frees 4.56 eV. The atoms then move, by 3.0 amu^½ Å in mass-weighted distance, and give 1.27 eV to phonons, so the emission peaks at 3.29 eV. Of that relaxation, 0.38 eV is the correction for the cell's size, mostly for the ions' polarisation beyond it. The motion and its forces are only those within the cell. By the forces that set off that motion, the phonons' mean energy is 52 meV, and so the Huang–Rhys factor is 25. That makes the band 0.60 eV wide at half its height in the cold, and 0.69 eV at 300 K. The two states' parabolas cross 2.1 eV up, which is the classical barrier to capture without light. Any error in HSE06's gap passes into these energies. Stiff modes rule the phonons' mean energy, so the Huang–Rhys factor is a lower bound. The electron is taken from its band's edge, though by this method it first traps itself in this crystal, by 0.20 eV, which would lower the zero-phonon line by as much. In our tests in GaN, this method's emission peaks were 0.15 to 0.9 eV too low.", "Where this defect's charge is +4, +3 or +2, an atom has left its site, or a carrier lies some way off, so the defect has no clear centre. The size correction's point charge is then put at whichever of several places, among the defect's parts, makes the correction largest. One point charge describes so extended a defect only roughly, so those energies and their levels are less sure.", "By this method a hole also traps itself in the perfect crystal, by 0.66 eV, so no more than the rest of its depth binds it to the defect.", "O₂ is taken as no richer than at 1000 K and 1 bar, and all else is at 0 K. With the Fermi level less than 2.71 eV below the conduction-band bottom its energy is below zero, so it would form until it had pushed the Fermi level back.", "At a charge of +4, where it isn't stable, the last carriers may be the band's own, which only so small a cell holds near the defect. The level (+3/+2) lies inside r²SCAN's own valence band, and would leave the gap if it moved with that edge to HSE06's. By this method, the last hole at a charge of +3 is bound hardly more deeply, if at all, than one that traps itself in the perfect crystal, which gains 0.66 eV with its self-interaction avoided. So it may belong or pass to the host, and that charge may not be stable. Only the nearest neighbours are listed, so longer bonds may be left out. HSE06 often makes so wide a gap too narrow, by a few tenths of an eV or, in the widest, by over 2 eV, so levels may lie further from one edge or both than is given, and one just inside the true gap may be missed. The edges' error also passes into the formation energies of charged states, and of those with a shallow or localised carrier."]}, "run_times": {"this_property": ["Our DFT code, r²SCAN single point (20 atoms, 36 k-points): 16 s on 4 vCPUs (Intel Xeon).", "Our DFT code, HSE06 single point with band energies (20 atoms, 24 k-points, bands at 3 k-points): 71 s on 16 vCPUs (AMD EPYC).", "Our DFT code, r²SCAN single point with band energies (20 atoms, 72 k-points, bands at 4 k-points): 28 s on 4 vCPUs (Intel Xeon).", "Our DFT code, r²SCAN DFPT Γ-point phonons, permittivity and Born charges with their ground state (20 atoms, 36 k-points, further k-points of its own for the field's response): 61 s on 16 vCPUs (AMD EPYC).", "pydefect, finite-size charge corrections, 62 runs: 1 to 4 s each on 4 vCPUs (AMD EPYC), summing to 2.2 min.", "Its runs, timed or not, include those on the perfect crystal, and any on an element, but not those behind its hull of competing phases."]}}